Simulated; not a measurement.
{"formula": "Ag3Au6Zn", "space_group": "P2_1/m", "property": "Bader charges", "method": {"name": "r²SCAN, with Bader's analysis of the density", "program": "our DFT code", "known_error": "In our tests on over 100 crystals, our DFT code's and VASP's mean charges of an element differed by 0.01 e in the median, and by about 0.3 e at most, in perchlorates, where our DFT code's match a calculation with all the electrons."}, "notes": ["Sites are numbered by element in the order of the structure's list, and are given only where an element's atoms differ by 0.05 e or more.", "A Bader charge is not an oxidation state: in a salt it's usually smaller, and in an alloy it also counts how the atoms share the space.", "Our own script averages the atoms' charges, and gives any maximum of the density on a bond between two like atoms of a non-metal or metalloid to those atoms.", "Electrons between the atoms, as in an electride, count as an atom's unless the density has a maximum there.", "The values leave out spin–orbit coupling."], "structure": {"cell": {"a": 9.161, "b": 4.104, "c": 9.1, "beta": 90.99}, "sites": [["Ag", "2e", 0.0113, 0.25, 0.2508], ["Ag", "2e", 0.4018, 0.25, 0.0518], ["Ag", "2e", 0.7921, 0.25, 0.8469], ["Au", "2e", 0.0986, 0.25, 0.9507], ["Au", "2e", 0.1923, 0.25, 0.6526], ["Au", "2e", 0.3199, 0.25, 0.3667], ["Au", "2e", 0.4936, 0.25, 0.7344], ["Au", "2e", 0.7004, 0.25, 0.1505], ["Au", "2e", 0.8927, 0.25, 0.5492], ["Zn", "2e", 0.6121, 0.25, 0.4427]], "relaxed_in": "r²SCAN", "starting_structure": "a calculated one from the Alexandria database"}, "values": {"mean_charges_e": {"Ag": 0.22, "Au": -0.22, "Zn": 0.68}, "charges_of_unlike_sites_e": {"Au1": -0.19, "Au2": -0.16, "Au3": -0.31, "Au4": -0.29, "Au5": -0.21, "Au6": -0.19}, "mean_basin_volumes_Å3": {"Ag": 15.8, "Au": 18.7, "Zn": 11.4}}, "ground_state": {"method": "r²SCAN", "program": "our DFT code", "energy_above_hull_meV_per_atom": 7, "magnetic_order": "none"}, "run_times": {"this_property": ["Our DFT code, r²SCAN single point with Bader charges (20 atoms, 256 k-points): 60 s on 16 vCPUs (Intel Xeon)."]}}